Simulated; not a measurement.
{"formula": "ZnSe", "space_group": "Fm-3m", "property": "Seebeck coefficient against doping and temperature", "of": {"carriers": "holes"}, "method": {"name": "Boltzmann equation at a constant relaxation time, on HSE06's bands with spin–orbit coupling, as our own script fitted them to its levels and r²SCAN's", "program": "The DFT code and BoltzTraP2 26.3.1", "known_error": "In our tests on five undoped semimetals at 300 K, it had the wrong sign in two, and missed the measured coefficients by 8 to 79 μV/K, while it gave another, Fe₂VAl, a false gap of about 1 eV. In later tests with the DFT code on ScAs and WSi₂, whose bands overlap by over 1 eV, it had the right signs, and missed their small coefficients by up to 7 μV/K. Our only test on a doped crystal whose bands overlap by over 0.1 eV in r²SCAN was Cu₃SbSe₄, which is really a semiconductor, and there it missed measured coefficients by up to 370 μV/K."}, "notes": ["BoltzTraP2 interpolated the bands from 688 k-points that symmetry leaves distinct, and misses further points near the edges by about 1 meV.", "Each mass is that of one parabolic band with as many holes and the same conductivity or Seebeck coefficient. Those are of the holes alone, and count the undoped crystal's own among them.", "While one sign of carrier conducts, the coefficient depends on how the relaxation time changes with energy, and not on its length. The second set of values has scattering in proportion to the density of states, which in doped crystals missed measurements by more, nearly always falling short, and sometimes had the wrong sign. Among undoped semimetals it had the measured sign in CoSi, NbP, NbAs, TaAs and ScAs, but on r²SCAN's bands not in Fe₂VAl.", "Doping only moves the Fermi level in the static crystal's bands, which is crude at 10²¹ per cm³. Phonon drag and polarons are left out, and whether the crystal can be so doped or so heated isn't calculated."], "caution": "Some of these results are doubtful; see the notes after them.", "structure": {"cell": {"a": 5.316}, "sites": [["Zn", "4a", 0, 0, 0], ["Se", "4b", 0.5, 0.5, 0.5]], "relaxed_in": "r²SCAN", "starting_structure": "a calculated one from the Materials Cloud three-dimensional crystals database, as copied in the data set Massive Atomic Diversity"}, "values": {"net_doping_per_cm3": [1e+18, 1e+19, 1e+20, 1e+21], "seebeck_coefficient_microvolt_per_K": {"300 K": [47, 48, 62, 81], "600 K": [48, 50, 66, 114], "900 K": [40, 42, 57, 120]}, "seebeck_coefficient_with_scattering_by_density_of_states_microvolt_per_K": {"300 K": [-106, -108, -118, -37], "600 K": [-77, -78, -87, -105], "900 K": [-67, -68, -73, -100]}, "conductivity_over_relaxation_time_1e18_per_ohm_m_s": {"300 K": [39, 39, 43, 90], "600 K": [49, 49, 52, 91], "900 K": [61, 61, 63, 94]}, "undoped_seebeck_coefficient_microvolt_per_K": {"300 K": 46, "600 K": 48, "900 K": 40}, "undoped_seebeck_coefficient_with_scattering_by_density_of_states_microvolt_per_K": {"300 K": -106, "600 K": -77, "900 K": -67}, "undoped_conductivity_over_relaxation_time_1e18_per_ohm_m_s": {"300 K": 39, "600 K": 49, "900 K": 61}, "undoped_carriers_of_each_sign_per_cm3": {"300 K": 1.7e+20, "600 K": 2.3e+20, "900 K": 3e+20}, "fermi_level_below_the_valence_band_top_eV": {"300 K": [0.01, 0.01, 0.02, 0.09], "600 K": [-0.04, -0.04, -0.02, 0.07], "900 K": [-0.09, -0.09, -0.07, 0.03]}, "conductivity_mass_in_electron_masses": {"300 K": [0.41, 0.41, 0.41, 0.43], "600 K": [0.44, 0.44, 0.44, 0.45], "900 K": [0.47, 0.47, 0.47, 0.48]}, "seebeck_mass_in_electron_masses": {"300 K": [4.0, 4.0, 4.1, 4.4], "600 K": [4.1, 4.1, 4.1, 4.0], "900 K": [3.8, 3.8, 3.8, 3.7]}, "highest_power_factor_over_relaxation_time_1e10_W_per_m_K2_s": {"300 K": 59, "600 K": 120, "900 K": 140}, "doping_at_that_power_factor_per_cm3": {"300 K": 1e+21, "600 K": 1e+21, "900 K": 1e+21}, "seebeck_coefficient_at_that_power_factor_microvolt_per_K": {"300 K": 81, "600 K": 114, "900 K": 120}, "overlap_of_these_bands_eV": 0.29}, "ground_state": {"method": "r²SCAN", "program": "dft", "energy_above_hull_meV_per_atom": 319, "magnetic_order": "none"}, "notes_on_the_results": {"notes": ["The bands are r²SCAN's, corrected by a fit to HSE06's own levels at 64 k-points. Near the edges the fit misses a point that is left out of it by about 2 meV, on average.", "The bands have an overlap of 0.29 eV, against an overlap of 0.65 eV in r²SCAN with spin–orbit coupling. A narrow gap or an overlap can change much with the method, and these results with it.", "Within 0.3 eV of their top, the valence bands have maxima at a point near k = (0.35, 0.35, 0) (12 valleys) and at L (4 valleys, 0.08 eV lower). Here k is in the reciprocal axes of the conventional cell. Valleys with a barrier of under 15 meV between them count as one.", "If the real crystal has a gap, even HSE06 may leave it too narrow or closed, since the structure was relaxed without one, which can move the bonds that set it.", "The undoped crystal's own electrons and holes change the coefficient by 10 μV/K or more up to 10²¹ per cm³ at 300 K, up to 10²¹ at 600 K and up to 10²¹ at 900 K, and the second set's often at heavier doping and lower temperature too. Those values hang on the overlap, and on giving electrons and holes the same relaxation time.", "The undoped values hang on the overlap, and the coefficient above all on the assumption that electrons and holes have the same relaxation time. At 300, 600 and 900 K the two sets disagree even in its sign, so the bands alone don't settle it.", "The highest power factor is sought among the dopings of 10¹⁷ to 10²¹ per cm³ that give the coefficient the carriers' own sign, and leave the Fermi level within 0.5 eV of the overlap. At 300, 600 and 900 K it is still rising at one of those limits. At 300 K its coefficient is under 100 μV/K in size, so the carriers' own conduction of heat would leave a poor thermoelectric.", "The remaining notes are on the crystal's structure and ground state.", "The crystal lies 319 meV per atom above another structure of this formula, a measured one (COD 9008857) in space group F-43m."]}, "run_times": {"this_property": ["r²SCAN+SOC single point with band energies, 8 runs (2 atoms, 11×11×11 k-mesh): from 8 s (bands at 16 k-points) to 19 s (bands at 256 k-points) on 4 vCPUs (AMD EPYC), summing to 96 s.", "Gaussian-process model of a hybrid's correction to the bands, 3 runs: 2 to 3 s each on 4 vCPUs (AMD EPYC), summing to 8 s.", "HSE06+SOC single point with band energies, 2 runs (2 atoms, 6×6×6 k-mesh, light settings): 16 s (bands at 20 k-points) and 18 s (bands at 28 k-points) on 16 vCPUs (AMD EPYC).", "BoltzTraP2, band interpolation and Boltzmann transport (2 atoms, 4 bands, 688 irreducible k-points): 47 s on 4 vCPUs (AMD EPYC).", "BoltzTraP2, band interpolation and search for valleys (2 atoms, 4 bands, 688 irreducible k-points): 44 s on 4 vCPUs (AMD EPYC).", "Together these used 22 vCPU-minutes."]}}